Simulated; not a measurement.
{"formula": "Hf2Pd2Au2InAl", "space_group": "P-4m2", "property": "relaxed structure and formation energy", "method": {"name": "r²SCAN", "program": "our DFT code", "known_error": "On alloys and other crystals with few anions or none in our tests, it missed measured formation enthalpies by 0.05 eV per atom and volumes by 1.5% on average. Its competing phases and elements may have used any of our builds. Put on one zero, their energies agreed within 0.13 meV per atom in nine of ten, but about one magnetic run in fifty ended in another state."}, "notes": ["A learned potential took the relaxation's first steps, and DFT finished it. No distortion of lower symmetry was looked for, except any that an order of spins or orbitals brings, so the crystal may be unstable against one.", "The values with spin–orbit coupling rest on a further run, with no atom moved. All the others leave it out. In our tests on six compounds, our DFT code and VASP differed by 0.01 eV per atom on average in the coupling's effect on the formation energy.", "The hull is built from a list of measured and predicted phases of these elements, in the same method. Most of those were relaxed by a learned potential and then loosely by DFT, which in a few left the potential's cell as it was.", "In our tests the cohesive energies of 22 transition metals missed by 0.4 eV per atom on average, and a compound carries its elements' errors in proportion.", "The states at the Fermi level are averaged over about 0.1 eV.", "A label such as Hf1 counts that element's sites, in the structure's order.", "Our list of phases has no other structure of this formula, so none was compared."], "values": {"formation_energy_eV_per_atom": -0.639, "energy_above_hull_meV_per_atom": 89, "cohesive_energy_eV_per_atom": 4.86, "band_gap_eV": 0.0, "states_at_fermi_level_per_eV_per_atom": 0.41, "unenhanced_sommerfeld_coefficient_mJ_per_K2_per_mol_of_atoms": 0.96, "density_g_per_cm3": 13.01, "volume_Å3_per_atom": 17.64, "magnetic_order": "none", "formation_energy_with_spin_orbit_eV_per_atom": -0.653, "band_gap_with_spin_orbit_eV": 0.0, "states_at_fermi_level_with_spin_orbit_per_eV_per_atom": 0.41, "dimensions_of_bonding": 3, "is_polar": false, "nearest_neighbours_Å": {"Hf–Pd": 2.77, "Pd–Al": 2.77, "Hf–Au": 2.79, "Au–In": 2.89}, "neighbours": {"Hf1": "4 Au at 2.89 Å, 4 Pd at 2.92 Å, 4 In at 3.24 Å and 2 Al at 3.35 Å", "Hf2": "4 Pd at 2.77 Å, 4 Au at 2.79 Å, 4 Al at 3.24 Å and 2 In at 3.35 Å", "Pd": "4 Hf (2 at 2.77 and 2 at 2.92 Å), 2 Al at 2.77 Å, 2 In at 2.92 Å and 5 Au (1 at 3.14 and 4 at 3.25 Å)", "Au": "4 Hf (2 at 2.79 and 2 at 2.89 Å), 2 Al at 2.79 Å, 2 In at 2.89 Å and 5 Pd (1 at 3.14 and 4 at 3.25 Å)", "In": "4 Au at 2.89 Å, 4 Pd at 2.92 Å and 6 Hf (4 at 3.24 and 2 at 3.35 Å)", "Al": "4 Pd at 2.77 Å, 4 Au at 2.79 Å and 6 Hf (4 at 3.24 and 2 at 3.35 Å)"}, "lowest_mixture_of_other_formulas": [{"formula": "HfAuIn", "space_group": "F-43m", "share_of_atoms": 0.375, "formation_energy_eV_per_atom": -0.514, "structure_is_by_analogy": true}, {"formula": "HfPdAu", "space_group": "I4mm", "share_of_atoms": 0.375, "formation_energy_eV_per_atom": -0.807, "structure_is_from": "OQMD"}, {"formula": "PdAl", "space_group": "P2_13", "share_of_atoms": 0.25, "formation_energy_eV_per_atom": -0.926, "structure_is_from": "the Materials Project"}], "energy_above_that_mixture_meV_per_atom": 89}, "structure": {"cell": {"a": 4.589, "c": 6.703}, "sites": [["Hf", "1a", 0, 0, 0], ["Hf", "1c", 0.5, 0.5, 0.5], ["Pd", "2g", 0, 0.5, 0.2696], ["Au", "2g", 0, 0.5, 0.7375], ["In", "1b", 0.5, 0.5, 0], ["Al", "1d", 0, 0, 0.5]], "relaxed_in": "r²SCAN", "before_relaxation": {"source": "a calculated one from the Open Quantum Materials Database", "space_group": "P-4m2", "cell": {"a": 4.658, "c": 6.62}, "sites": [["Hf", "1a", 0, 0, 0], ["Hf", "1c", 0.5, 0.5, 0.5], ["Pd", "2g", 0, 0.5, 0.2679], ["Au", "2g", 0, 0.5, 0.7381], ["In", "1b", 0.5, 0.5, 0], ["Al", "1d", 0, 0, 0.5]]}}, "notes_on_the_results": {"notes": ["The formation energy is relative to hcp Hf, fcc Pd (ferromagnetic in r²SCAN, unlike the real metal; the moments lower that metal by about 10 meV per Pd atom), fcc Au, tetragonal In and fcc Al.", "No lower state came from starting with parallel or opposed spins."]}, "run_times": {"relaxation_and_ground_state": ["The learned potential PET-MAD, first guess at the structure, which DFT may not use (8 atoms): 10 s on 4 vCPUs (AMD EPYC).", "Our DFT code, r²SCAN single point, 10 runs: from 6 s (8 atoms, 216 k-points, light settings) to 70 s (16 atoms, 128 k-points, spin-polarised, light settings) on 4 vCPUs, summing to 4.2 min.", "Our DFT code, r²SCAN single point (16 atoms, 108 k-points, spin-polarised, light settings): 27 s on 16 vCPUs (Intel Xeon).", "Our DFT code, r²SCAN relaxation (8 atoms, 256 k-points, 7 steps): 42 s on 4 vCPUs (AMD EPYC).", "Our DFT code, r²SCAN single point with band energies (8 atoms, 288 k-points, bands at 157 k-points): 74 s on 4 vCPUs (Intel Xeon).", "Our DFT code, r²SCAN single point with density of states (8 atoms, 245 k-points, 1,960-point k-mesh for the density of states): 78 s on 4 vCPUs (Intel Xeon).", "Our DFT code, r²SCAN+SOC single point with density of states (8 atoms, 245 k-points, 1,960-point k-mesh for the density of states): 26 s on 16 vCPUs (AMD EPYC).", "Together these used 45 vCPU-minutes."]}}